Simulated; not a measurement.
{"formula": "Na3PO2S2", "space_group": "Pbca", "property": "orbital make-up of the electronic states", "method": {"name": "r²SCAN, with Löwdin's projections of the states", "program": "our DFT code", "known_error": "In our tests on 61 crystals, our DFT code and VASP agreed within 0.05 eV on a centre and 1 point on a share nine times in ten, but another choice of orbitals often changes a share by 10 to 60% of itself, and typically moves a centre by 0.1 eV, or by 0.3 for an early metal's d and 0.7 for a metal's p."}, "notes": ["Our DFT code projects the states on free atoms' orbitals, made orthogonal by Löwdin's method, and our own script averages over energy, so counts and shares are approximate.", "A shell's centre is the mean energy of the middle 80% of its filled states, over all its element's atoms, and its marks are the means around their 10% and 90% points. Its count includes its share of the bonds, so a formally empty shell has one too.", "Energies are from the valence-band top, and states are counted down to −12 eV. A shell may have gaps between its marks, so its centre is a mean and needn't be a level. Weight in a distant band can pull a mark far out, and the centre too.", "The shares of the highest filled and the lowest empty state are means over any states that are degenerate with them. Those within 0.3 eV can differ, since a flatter band nearby can outweigh that state.", "The remaining notes are on the crystal's structure and ground state.", "The gap in r²SCAN is typically 20 to 30% too narrow, by our tests."], "caution": "Some of these results are doubtful; see the notes after them.", "values": {"filled_shells": {"P 3p": {"electrons_per_atom": 1.7, "centre_eV": -5.98, "lower_mark_eV": -11.8, "upper_mark_eV": -3.9}, "O 2p": {"electrons_per_atom": 5.1, "centre_eV": -3.33, "lower_mark_eV": -6.0, "upper_mark_eV": -1.1}, "S 3p": {"electrons_per_atom": 4.9, "centre_eV": -1.32, "lower_mark_eV": -4.3, "upper_mark_eV": -0.1}}, "shares_within_0.3_eV_of_the_valence_band_top_percent": {"S 3p": 91, "O 2p": 7, "the rest": 2}, "shares_within_0.3_eV_of_the_conduction_band_bottom_percent": {"S 3p": 17, "P 3p": 6, "O 2p": 3, "the rest": 74}, "shares_of_the_highest_filled_state_percent": {"S 3p": 92, "O 2p": 6, "the rest": 2}, "shares_of_the_lowest_empty_state_percent": {"S 3p": 12, "P 3p": 4, "O 2p": 2, "the rest": 82}}, "structure": {"cell": {"a": 5.843, "b": 17.423, "c": 11.295}, "sites": [["Na", "8c", 0.1445, 0.0561, 0.1709], ["Na", "8c", 0.1906, 0.7378, 0.1196], ["Na", "8c", 0.2333, 0.5915, 0.8772], ["P", "8c", 0.1726, 0.11, 0.4408], ["O", "8c", 0.0883, 0.6157, 0.0618], ["O", "8c", 0.2387, 0.5423, 0.3679], ["S", "8c", 0.1871, 0.71, 0.3753], ["S", "8c", 0.2265, 0.6, 0.6168]], "relaxed_in": "r²SCAN", "starting_structure": "a measured one from the Crystallography Open Database"}, "ground_state": {"method": "r²SCAN", "program": "our DFT code", "energy_above_hull_meV_per_atom": 4, "magnetic_order": "none"}, "notes_on_the_results": {"notes": ["What a shell has below the lowest energy that is counted, as in the 2s bands of N, O and F, is left out, so its count can be short. That limit may run through a band here, so the marks and centres of P 3p may depend on it.", "The rest of the states lies in shells that aren't named, such as most elements' outer s, or in no orbital, as between the atoms. At the conduction-band bottom it is so large that the named shells are a poor description. Most metals' empty p shells aren't projected on, so their neighbours' counts and shares take in part of that weight."]}, "run_times": {"this_property": ["Our DFT code, r²SCAN single point with density of states (64 atoms, 45 k-points, 200-point k-mesh for the density of states): 2.9 min on 16 vCPUs (AMD EPYC)."]}}